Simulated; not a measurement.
{"formula": "Mg3MnTe4", "space_group": "Pmn2_1", "property": "effective masses", "method": {"name": "r²SCAN+rVV10 without spin–orbit coupling or phonons, as the bare bands' conductivity masses, averaged over each edge's carriers at 300 K", "program": "The DFT code and BoltzTraP2 26.3.1", "known_error": "We have no test on magnets or on bands as narrow as its electrons', whose masses depend strongly on the functional, and whose real carriers often hop as small polarons."}, "notes": ["A carrier's mass is the harmonic mean over directions.", "The distance to the next band is the least at one k-point, among the states within 0.1 eV of the edge.", "The masses are averaged over magnetic domains.", "Spin–orbit coupling on its heavy atoms can change the masses markedly.", "The moments are held in their order, which a real crystal may have lost at 300 K. Another order, even of nearly the same energy, can halve or double a heavy mass.", "The remaining notes are on the crystal's structure and ground state.", "Without a U, the gap in r²SCAN+rVV10 of a compound with moments on an open d shell can be several times too narrow.", "With spin–orbit coupling a gap in r²SCAN+rVV10 is usually too narrow, so it needn't be nearer the real one than the gap without.", "r²SCAN+rVV10 can choose the wrong magnetic order, or give one to a crystal that really has none."], "caution": "Some of these results are doubtful; see the notes after them.", "values": {"electron_mass_mₑ": 6.3, "electron_masses_by_direction_mₑ": {"along c": 4.4, "along b": 6.4, "along a": 10}, "electron_density_of_states_mass_mₑ": 5.3, "effective_density_of_conduction_states_at_300_K_per_cm3": 3.1e+20, "distance_to_the_next_conduction_band_of_its_spin_eV": 0.0, "hole_mass_mₑ": 1.8, "hole_masses_by_direction_mₑ": {"along c": 1.2, "along a": 2.3, "along b": 3.1}, "hole_density_of_states_mass_mₑ": 3.1, "effective_density_of_valence_states_at_300_K_per_cm3": 1.4e+20, "distance_to_the_next_valence_band_of_its_spin_eV": 0.01}, "structure": {"cell": {"a": 9.067, "b": 7.849, "c": 7.399}, "sites": [["Mg", "2a", 0, 0.1649, 0], ["Mg", "4b", 0.2496, 0.3327, 0.4995], ["Mn", "2a", 0, 0.8326, 0.4995], ["Te", "2a", 0, 0.1611, 0.6224], ["Te", "2a", 0, 0.8319, 0.1297], ["Te", "4b", 0.2468, 0.6687, 0.622]], "relaxed_in": "r²SCAN+rVV10", "starting_structure": "a calculated one from the Alexandria database"}, "ground_state": {"method": "r²SCAN+rVV10", "program": "dft", "energy_above_hull_meV_per_atom": 11, "magnetic_order": "antiferromagnetic"}, "notes_on_the_results": {"notes": ["HSE06 puts a band edge in another valley, so the masses may differ from these.", "The magnetic cell is twice as large as the crystal's primitive cell. That folds the bands, so the next band can be the same one, brought from another wavevector.", "The remaining notes are on the crystal's structure and ground state.", "The ground state's band edges weren't searched for again with spin–orbit coupling, so its gap with that may be too wide."]}, "run_times": {"this_property": ["r²SCAN+rVV10 single point with band energies, 8 runs (32 atoms, 48 k-points, spin-polarised): from 5.6 min (bands at 20 k-points) to 38 min (bands at 252 k-points) on 16 vCPUs, summing to 3.2 h.", "BoltzTraP2, band interpolation and Boltzmann transport (32 atoms, 34 bands, 455 irreducible k-points): 13 s on 4 vCPUs (AMD EPYC).", "Together these used 51 vCPU-hours."]}}